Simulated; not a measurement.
{"formula": "La2PdZn4Si3", "space_group": "P-4m2", "property": "plasma frequency and Fermi velocity", "method": {"name": "r²SCAN", "program": "The DFT code and BoltzTraP2 26.3.1", "known_error": "In our tests on 28 metals, its plasma frequencies missed the measured ones by 13% in the median and were mostly too high, most of all in the magnets Fe and FeSn, at 1.7 and 2.6 times the measured."}, "notes": ["BoltzTraP2 interpolated the bands from 126 irreducible k-points. The sums over the Fermi surface are at 300 K, without spin–orbit coupling. The plasma frequency is Drude's, unscreened. All electrons are taken to have one mean free path λ, which isn't calculated. Correlations that make electrons heavier are left out."], "values": {"plasma_frequency_eV": 3.36, "rms_fermi_velocity_1e5_m_per_s": 4.71, "resistivity_times_mean_free_path_1e-16_ohm_m2": 22.9, "lowest_plasma_frequency_eV": 2.11, "highest_plasma_frequency_eV": 3.84, "resistivity_times_mean_free_path_along_best_axis_1e-16_ohm_m2": 18.4, "resistivity_times_mean_free_path_along_worst_axis_1e-16_ohm_m2": 44.7}, "structure": {"cell": {"a": 4.226, "c": 10.437}, "sites": [["La", "2g", 0, 0.5, 0.2509], ["Pd", "1a", 0, 0, 0], ["Zn", "1c", 0.5, 0.5, 0.5], ["Zn", "1d", 0, 0, 0.5], ["Zn", "2g", 0, 0.5, 0.8696], ["Si", "1b", 0.5, 0.5, 0], ["Si", "2g", 0, 0.5, 0.6353]], "relaxed_in": "r²SCAN", "starting_structure": "a calculated one from the Alexandria database"}, "ground_state": {"method": "r²SCAN", "program": "dft", "energy_above_hull_meV_per_atom": 91, "magnetic_order": "none"}, "notes_on_the_results": {"notes": ["The plasma frequency is 3.84 eV in the ab plane and 2.11 along c, with a root mean square of 3.36. On their own k-mesh, these sums have 0.36 states per eV and atom at the Fermi level.", "The resistivity times λ is 18.4 × 10⁻¹⁶ Ω m² in the ab plane and 44.7 along c, with a harmonic mean of 22.9."]}, "run_times": {"this_property": ["r²SCAN single point with band energies (10 atoms, 256 k-points, bands at 50 k-points): 41 s on 4 vCPUs (Intel Xeon).", "r²SCAN single point with band energies, 2 runs (10 atoms, 256 k-points): 9 s (bands at 126 k-points) and 26 s (bands at 320 k-points) on 16 vCPUs.", "BoltzTraP2, band interpolation and Boltzmann transport, 2 runs (10 atoms, 4 bands): 3 s (50 irreducible k-points) and 4 s (126 irreducible k-points) on 4 vCPUs (AMD EPYC).", "Together these used 13 vCPU-minutes."]}}